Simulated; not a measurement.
{"formula": "HgGa4P4Se", "space_group": "R3m", "property": "self-trapping of a carrier as a small polaron", "of": {"carrier": "electron"}, "method": {"name": "r²SCAN supercell at one k-point, searched from several distortions in PBEsol, with the carrier's self-interaction avoided by taking its energy from an orbital of the distorted, neutral cell and its forces from a run with a twentieth of it", "program": "VASP 6.6.1, with our DFT code for the permittivities", "known_error": "In 34 cases in oxides and halides, of which only three were free holes, it agreed with measurement on whether a carrier traps itself."}, "notes": ["A starting distortion around a single atom was calculated for Ga and Hg, and for no other element. A lower state may have been missed, since the starting structures covered three of the four sites of Ga.", "Only a few of the crystal's bonds and sites were distorted, so a trap elsewhere isn't ruled out.", "The values leave out spin–orbit coupling.", "The remaining notes are on the crystal's structure and ground state.", "With spin–orbit coupling a gap in r²SCAN is usually too narrow, so it needn't be nearer the real one than the gap without."], "caution": "The crystal's structure or ground state is in some doubt; see the notes after the results.", "structure": {"cell": {"a": 3.904, "c": 49.27}, "sites": [["Hg", "3a", 0, 0, 0], ["Ga", "3a", 0, 0, 0.1919], ["Ga", "3a", 0, 0, 0.398], ["Ga", "3a", 0, 0, 0.5885], ["Ga", "3a", 0, 0, 0.795], ["P", "3a", 0, 0, 0.0494], ["P", "3a", 0, 0, 0.2399], ["P", "3a", 0, 0, 0.4461], ["P", "3a", 0, 0, 0.843], ["Se", "3a", 0, 0, 0.6374]], "relaxed_in": "r²SCAN", "starting_structure": "a calculated one, made by putting other elements into a structure from the Materials Project or the Crystallography Open Database and relaxing it with the learned potential PET-OMat"}, "values": {"trapping_energy_eV": 0.0}, "ground_state": {"method": "r²SCAN", "program": "our DFT code", "energy_above_hull_meV_per_atom": 29, "magnetic_order": "none"}, "notes_on_the_results": {"notes": ["The supercell has 70 atoms, and its images lie 10.3 Å apart. In that cell, at one mean-value k-point, away from Γ, VASP relaxed five starting distortions with PBEsol, in which none bound the electron, and then the likeliest of them with r²SCAN. In r²SCAN, at that k-point, the undistorted cell's lowest empty orbital is 55% on Ga, 23% on P, 15% on Hg and 8% on Se, counting only what lies within spheres about the atoms, which would miss much of it if it is s-like.", "No self-trapped electron was found. From the likeliest starting structure it spread too far to count as localised in both functionals, even when the forces that it exerts on the atoms were artificially increased. So the trapping energy is given as 0. A large polaron, wider than the cell, isn't ruled out.", "The remaining notes are on the crystal's structure and ground state.", "Without spin–orbit coupling, a narrow gap in r²SCAN of a compound of Sb, Te, Hg or Tl can be too wide as well as too narrow."]}, "run_times": {"this_property": ["Our DFT code, r²SCAN single point (10 atoms, 49 k-points): 11 s on 4 vCPUs (AMD EPYC).", "Our DFT code, r²SCAN DFPT Γ-point phonons, permittivity and Born charges with their ground state (10 atoms, 128 k-points, 1,024-point k-mesh for the density and further k-points of its own for the field's response): 2.3 min on 16 vCPUs (AMD EPYC).", "pydefect, finite-size charge corrections: 3 s on 4 vCPUs (AMD EPYC)."]}}